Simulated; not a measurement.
{"material": "amorphous La₀.₆Lu₀.₄O₁.₅ on monolayer MoS₂", "family": "amorphous insulators on monolayer channels", "design": {"channel": "MoS2", "host": "La", "guest": "Lu", "share": 0.4, "nitrogen": 0}, "what": "one cell of amorphous La₀.₆Lu₀.₄O₁.₅", "formula": "La23Lu15O57", "method": "Quenched from the melt with the learned potential PET-MAD, which also gave the vibrations, and relaxed with its cell in r²SCAN (our DFT code). The gap with vibrations is from one snapshot, so its difference from the gap at rest is noisy. A gap is at Γ. It passes over one filled level for every 20 anions, and up to as many empty ones that are spread over fewer than ten atoms. The optical permittivity is from r²SCAN in VASP.", "check_against_measurements": {"summary": "This method failed its check, against 20 barriers for holes by photoemission on MoS₂ and WS₂ of one or more layers. A change of insulator was 1.31 eV off (root mean square), where 0.5 was allowed and predicting no change gives 1.28. The values were 1.0 eV off, and the worst, one each of TiO₂ and ZnO, 2.5 eV. Three changes of channel on silica were 0.95 eV off, against 0.57. Six conduction edges by internal photoemission were from 0.4 eV too low to 1.4 eV too high. These figures are from before hydrogen was tethered to the anions in the melt. The channel's gap, which the barrier for electrons subtracts, is unchecked, as are the density, the permittivity and the bonds.", "properties": {}}, "caveats": ["By our own rule, a cell is partly crystallised if its cations' strongest Bragg peak is over half a perfect crystal's. Glassy ones have 0.15 to 0.4 of it, and some lie between.", "The hybrid's gaps of these glasses can miss those of real films by about 2 eV either way. Silica's is 9.9 eV against a measured 8.9 (Afanas'ev and Stesmans, 2000)."], "quench_ps": 13.8, "partly_crystallised": false, "density_g_cm3": 7.221, "optical_permittivity_zz": 3.98, "gap_ev": {"r2scan": 3.671, "hse06": 4.705, "dielectric_dependent_pbe0": 5.45, "dielectric_dependent_pbe0_with_vibrations": 5.271}, "cations": {"La": {"anions_around": 6.391, "median_bond_angstrom": 2.457}, "Lu": {"anions_around": 5.667, "median_bond_angstrom": 2.197}}, "largest_force_left_ev_angstrom": 0.021, "structure_from_learned_potential": {"lattice_angstrom": [[11.547, 0.0, 0.0], [0.0, 11.547, 0.0], [0.0, 0.0, 11.547]], "sites_fractional": [["O", 0.371, 0.2191, 0.4001], ["La", 0.729, 0.4152, 0.4653], ["O", 0.3189, 0.1009, 0.6252], ["O", 0.8954, 0.8398, 0.1788], ["La", 0.243, 0.246, 0.7628], ["O", 0.605, 0.5471, 0.364], ["O", 0.8968, 0.0952, 0.3851], ["O", 0.4741, 0.236, 0.759], ["O", 0.3249, 0.564, 0.3484], ["O", 0.4794, 0.6004, 0.5984], ["O", 0.9156, 0.3419, 0.5365], ["O", 0.1028, 0.2911, 0.3389], ["O", 0.4142, 0.4768, 0.1234], ["La", 0.0165, 0.4636, 0.3842], ["La", 0.5019, 0.171, 0.5565], ["La", 0.5956, 0.8534, 0.1163], ["O", 0.4834, 0.9161, 0.7575], ["Lu", 0.048, 0.9904, 0.7594], ["O", 0.5923, 0.644, 0.8415], ["O", 0.8665, 0.2401, 0.757], ["La", 0.9512, 0.451, 0.7136], ["La", 0.8758, 0.9843, 0.0378], ["La", 0.4518, 0.4007, 0.314], ["Lu", 0.1536, 0.7469, 0.8555], ["O", 0.75, 0.6239, 0.0784], ["Lu", 0.9973, 0.9421, 0.3242], ["O", 0.2066, 0.6769, 0.0465], ["O", 0.5486, 0.4001, 0.9195], ["O", 0.4826, 0.692, 0.0483], ["O", 0.8357, 0.6362, 0.7169], ["Lu", 0.5888, 0.5404, 0.0304], ["La", 0.5135, 0.7214, 0.4288], ["O", 0.3045, 0.4074, 0.8936], ["La", 0.6999, 0.9454, 0.7378], ["O", 0.3202, 0.778, 0.4975], ["O", 0.5094, 0.9973, 0.448], ["La", 0.7136, 0.9675, 0.419], ["Lu", 0.8513, 0.4475, 0.1052], ["O", 0.6072, 0.2738, 0.393], ["O", 0.6415, 0.0924, 0.8768], ["O", 0.1008, 0.8181, 0.6901], ["O", 0.0689, 0.5642, 0.5646], ["Lu", 0.4636, 0.0628, 0.8719], ["Lu", 0.6543, 0.63, 0.6702], ["O", 0.8575, 0.5795, 0.4468], ["O", 0.0245, 0.0817, 0.9195], ["Lu", 0.2613, 0.865, 0.344], ["La", 0.3022, 0.9044, 0.6491], ["Lu", 0.3463, 0.6472, 0.1674], ["O", 0.6597, 0.4355, 0.6633], ["O", 0.7035, 0.1085, 0.5974], ["Lu", 0.4153, 0.3215, 0.0151], ["O", 0.2971, 0.3938, 0.6309], ["La", 0.1879, 0.1635, 0.4681], ["Lu", 0.4551, 0.7703, 0.8779], ["O", 0.0408, 0.5982, 0.8635], ["La", 0.9422, 0.7439, 0.5777], ["O", 0.671, 0.7941, 0.5823], ["La", 0.2688, 0.5858, 0.5496], ["La", 0.799, 0.6804, 0.286], ["O", 0.6715, 0.4097, 0.1323], ["O", 0.4126, 0.7961, 0.256], ["La", 0.4442, 0.0763, 0.2692], ["O", 0.323, 0.1642, 0.9555], ["La", 0.1405, 0.4736, 0.9842], ["Lu", 0.0446, 0.7349, 0.1269], ["La", 0.2012, 0.0198, 0.0351], ["La", 0.679, 0.282, 0.8121], ["La", 0.6893, 0.2293, 0.2037], ["O", 0.9735, 0.5754, 0.1784], ["O", 0.0241, 0.3383, 0.0824], ["O", 0.8434, 0.1895, 0.0751], ["O", 0.0121, 0.8286, 0.9612], ["La", 0.8455, 0.6856, 0.9118], ["O", 0.8901, 0.9613, 0.6724], ["O", 0.8601, 0.3588, 0.2787], ["Lu", 0.9498, 0.2532, 0.9267], ["O", 0.1444, 0.9711, 0.444], ["O", 0.0799, 0.3487, 0.8335], ["O", 0.2695, 0.0091, 0.2254], ["O", 0.6469, 0.0266, 0.2144], ["La", 0.4449, 0.4663, 0.7516], ["O", 0.4474, 0.9293, 0.0001], ["O", 0.0762, 0.1356, 0.6497], ["O", 0.8465, 0.4248, 0.9184], ["O", 0.8771, 0.8363, 0.4165], ["Lu", 0.979, 0.2174, 0.2263], ["O", 0.222, 0.9375, 0.8461], ["O", 0.7427, 0.8592, 0.9332], ["Lu", 0.8919, 0.1586, 0.5891], ["O", 0.319, 0.6928, 0.7851], ["O", 0.0309, 0.0465, 0.168], ["O", 0.1164, 0.7878, 0.28], ["O", 0.4829, 0.2439, 0.1678], ["O", 0.6519, 0.8048, 0.3068]]}, "structure_after_r2scan": {"lattice_angstrom": [[11.99, -0.114, 0.17], [-0.114, 11.454, 0.055], [0.17, 0.055, 11.275]], "sites_fractional": [["O", 0.377, 0.2148, 0.3901], ["La", 0.7316, 0.4074, 0.4611], ["O", 0.3113, 0.0983, 0.6189], ["O", 0.8961, 0.8381, 0.1822], ["La", 0.242, 0.2458, 0.7578], ["O", 0.6146, 0.5519, 0.3778], ["O", 0.8913, 0.0962, 0.384], ["O", 0.4753, 0.2312, 0.7575], ["O", 0.3432, 0.5632, 0.3516], ["O", 0.4795, 0.6074, 0.6032], ["O", 0.9116, 0.345, 0.5349], ["O", 0.095, 0.2899, 0.3386], ["O", 0.4159, 0.4731, 0.1224], ["La", 0.0115, 0.4663, 0.3812], ["La", 0.4958, 0.165, 0.5516], ["La", 0.6143, 0.8553, 0.103], ["O", 0.486, 0.9211, 0.7617], ["Lu", 0.0553, 0.9967, 0.7467], ["O", 0.5906, 0.6468, 0.8375], ["O", 0.8671, 0.2407, 0.757], ["La", 0.9484, 0.4528, 0.711], ["La", 0.8892, 0.9824, 0.0351], ["La", 0.4649, 0.3967, 0.3113], ["Lu", 0.1555, 0.7534, 0.8618], ["O", 0.7499, 0.6272, 0.074], ["Lu", 0.9864, 0.9415, 0.3291], ["O", 0.205, 0.6737, 0.0595], ["O", 0.5543, 0.396, 0.9184], ["O", 0.4905, 0.6917, 0.0559], ["O", 0.8356, 0.6475, 0.7127], ["Lu", 0.5931, 0.5414, 0.0269], ["La", 0.5024, 0.7271, 0.4267], ["O", 0.3067, 0.4057, 0.8898], ["La", 0.7037, 0.9484, 0.7395], ["O", 0.3095, 0.7745, 0.5025], ["O", 0.5043, 0.9892, 0.4479], ["La", 0.7067, 0.9663, 0.4197], ["Lu", 0.8461, 0.4495, 0.1049], ["O", 0.6074, 0.2685, 0.3898], ["O", 0.6384, 0.0934, 0.8828], ["O", 0.103, 0.8186, 0.6929], ["O", 0.0745, 0.5611, 0.5588], ["Lu", 0.4659, 0.065, 0.8788], ["Lu", 0.6579, 0.6356, 0.6614], ["O", 0.86, 0.5786, 0.4525], ["O", 0.0344, 0.0886, 0.913], ["Lu", 0.2401, 0.8577, 0.3521], ["La", 0.3136, 0.9, 0.6581], ["Lu", 0.3495, 0.6473, 0.1691], ["O", 0.6576, 0.4374, 0.6599], ["O", 0.7061, 0.111, 0.6], ["Lu", 0.4163, 0.3206, 0.012], ["O", 0.3119, 0.388, 0.6226], ["La", 0.1936, 0.154, 0.4477], ["Lu", 0.4584, 0.7695, 0.8814], ["O", 0.0424, 0.6032, 0.8679], ["La", 0.9579, 0.7457, 0.5719], ["O", 0.6595, 0.8058, 0.5807], ["La", 0.2696, 0.5769, 0.5512], ["La", 0.7891, 0.6791, 0.2945], ["O", 0.6675, 0.416, 0.1416], ["O", 0.3934, 0.8035, 0.2604], ["La", 0.4419, 0.0561, 0.2586], ["O", 0.3199, 0.163, 0.9589], ["La", 0.144, 0.473, 0.9799], ["Lu", 0.042, 0.7301, 0.1361], ["La", 0.1938, 0.0263, 0.0386], ["La", 0.6824, 0.2787, 0.8055], ["La", 0.6852, 0.2237, 0.1925], ["O", 0.9611, 0.5741, 0.1821], ["O", 0.0193, 0.3444, 0.0803], ["O", 0.8466, 0.1858, 0.0729], ["O", 0.0219, 0.8332, 0.9706], ["La", 0.8561, 0.6875, 0.9104], ["O", 0.8952, 0.9674, 0.6807], ["O", 0.8529, 0.3548, 0.2776], ["Lu", 0.9524, 0.2552, 0.923], ["O", 0.1218, 0.9618, 0.4527], ["O", 0.0815, 0.3542, 0.8247], ["O", 0.2566, 0.0167, 0.2456], ["O", 0.647, 0.0238, 0.2141], ["La", 0.4559, 0.4593, 0.7444], ["O", 0.4573, 0.9289, 0.0105], ["O", 0.076, 0.1471, 0.6357], ["O", 0.846, 0.4267, 0.9143], ["O", 0.864, 0.837, 0.4241], ["Lu", 0.9708, 0.2177, 0.2294], ["O", 0.2217, 0.9439, 0.8484], ["O", 0.7553, 0.8624, 0.9324], ["Lu", 0.8963, 0.1583, 0.5841], ["O", 0.3192, 0.7073, 0.7945], ["O", 0.0305, 0.0487, 0.171], ["O", 0.0973, 0.7743, 0.3001], ["O", 0.4888, 0.2299, 0.1556], ["O", 0.6452, 0.8032, 0.3006]]}, "run_times": ["r²SCAN and HSE06 on the channel in our DFT code, 2 runs (3 to 12 atoms): 8 to 30 s each on 16 vCPUs (AMD EPYC, Intel Xeon).", "melt, quench and vibrations of the glass with PET-MAD, 6 runs (95 atoms): 1,756 to 2,484 s each on 4 vCPUs (AMD EPYC).", "r²SCAN relaxation of the glass in our DFT code, 6 runs (95 atoms): 167 to 783 s each on 16 vCPUs (AMD EPYC).", "levels of the glass in our DFT code, once with HSE06 and twice with dielectric-dependent PBE0, 6 runs (95 atoms): 409 to 747 s each on 16 vCPUs (AMD EPYC, Intel Xeon).", "melt and quench of the film with PET-MAD, 16 runs (112 atoms): 1,248 to 2,432 s each on 4 vCPUs (AMD EPYC).", "relaxation of the sheet on the film with PET-MAD and D3, 16 runs (148 atoms): 366 to 640 s each on 4 vCPUs (AMD EPYC).", "r²SCAN+rVV10 relaxation of the stack in our DFT code, 16 runs (148 atoms): 103 to 236 s each on 16 vCPUs (AMD EPYC, Intel Xeon)."]}